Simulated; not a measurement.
{"formula": "C20H22CuN4O8", "space_group": "P-1", "property": "magnetic ordering temperature, exchange couplings and magnons", "method": {"name": "r²SCAN+rVV10 fit to collinear orders' energies, with a classical Monte Carlo", "program": "The DFT code and UppASD 6.0.2", "known_error": "Our tests had too few crystals with such spins to give its error."}, "notes": ["These values belong to the calculated collinear order, which may well not be the real one, and another order would have others.", "The couplings are from the energies of collinear orders, with the relaxed crystal held. 14 runs were made, in cells of up to 110 atoms. The k-meshes have 12 to 16 points.", "This fit gave KCuF₃ five times its measured temperature, so with spins on Cu its temperatures may be far too high.", "The model leaves out anisotropy, which can hold a collinear order against a small gain.", "The Curie–Weiss temperature is much rougher than an ordering temperature, and can have the wrong sign where couplings compete.", "A coupling's neighbours are the number of such pairs that an atom of its first site has, on average.", "With the same couplings, quantum spins S would have mean-field and Curie–Weiss temperatures (S + 1)/S times as large as these classical ones.", "The remaining notes are on the crystal's structure and ground state.", "r²SCAN binds monovalent Cu in oxides too weakly against divalent Cu and the metal, by about 0.1 eV for each Cu atom in our test against measurement. So it makes Cu₂O unstable against CuO and Cu, though the real one is stable.", "Without a U, the gap in r²SCAN+rVV10 of a compound with moments on an open d shell can be several times too narrow.", "r²SCAN+rVV10 can choose the wrong magnetic order, or give one to a crystal that really has none."], "caution": "Some of these results are doubtful; see the notes after them.", "structure": {"cell": {"a": 6.289, "b": 6.577, "c": 12.033, "alpha": 96.29, "beta": 96.24, "gamma": 103.34}, "sites": [["N", "2i", 0.2353, 0.1173, 0.1261], ["N", "2i", 0.4288, 0.7487, 0.7879], ["H", "2i", -0.0126, 0.6483, 0.4085], ["H", "2i", 0.049, 0.6267, 0.9176], ["H", "2i", 0.0813, 0.0515, 0.2719], ["H", "2i", 0.1313, 0.7306, 0.6115], ["H", "2i", 0.1881, 0.6944, 0.0445], ["H", "2i", 0.1539, 0.2801, 0.8412], ["H", "2i", 0.2103, 0.2001, 0.4697], ["H", "2i", 0.2659, 0.6718, 0.7771], ["H", "2i", 0.3786, 0.2204, 0.8468], ["H", "2i", 0.3562, 0.2723, 0.6723], ["H", "2i", 0.4992, 0.2255, 0.0327], ["Cu", "1a", 0, 0, 0], ["C", "2i", 0.1631, 0.6818, 0.4361], ["C", "2i", 0.2113, 0.6195, 0.2329], ["C", "2i", 0.2319, 0.1169, 0.2396], ["C", "2i", 0.2446, 0.7269, 0.5498], ["C", "2i", 0.3046, 0.6772, 0.3548], ["C", "2i", 0.3864, 0.2317, 0.4962], ["C", "2i", 0.4422, 0.2007, 0.2955], ["C", "2i", 0.4418, 0.2004, 0.1121], ["C", "2i", 0.4713, 0.7657, 0.5857], ["C", "2i", 0.4683, 0.2737, 0.6098], ["O", "2i", 0.0052, 0.5351, 0.2084], ["O", "2i", 0.1158, 0.7447, 0.9787], ["O", "2i", 0.2244, 0.1672, 0.8571], ["O", "2i", 0.3368, 0.6567, 0.1589]], "relaxed_in": "r²SCAN+rVV10", "starting_structure": "a measured one from the Crystallography Open Database"}, "values": {"curie_temperature_K": null, "mean_field_temperature_K": null, "curie_weiss_temperature_K": 0.005, "model_keeps_the_order": false, "magnon_bandwidth_meV": null, "mean_spins_with_what_they_induce_μB": {"Cu": 1.0}, "chief_couplings": [{"pair": "Cu–Cu", "distance_Å": 6.29, "neighbours": 2, "J_meV": -0.01}, {"pair": "Cu–Cu", "distance_Å": 6.58, "neighbours": 2, "J_meV": 0.01}, {"pair": "Cu–Cu", "distance_Å": 7.98, "neighbours": 2, "J_meV": 0.0}]}, "ground_state": {"method": "r²SCAN+rVV10", "program": "dft", "energy_above_hull_meV_per_atom": 159, "magnetic_order": "ferromagnetic", "kind_of_order_is_decided_in_this_method": false}, "notes_on_the_results": {"notes": ["They are fitted to E = −Σ J e·e over pairs of unit vectors, so a positive J favours parallel spins. There are 4 couplings, out to 12.0 Å, which take in those of longer bonds. Of the couplings, 1 is too small to tell from none, and taken as none. The fit misses the energies by 0.00 meV per spin, where those energies span 0.05 meV per spin.", "All of one atom's couplings add up to: Cu 0.00 meV.", "Cooled in UppASD, the model ends in a spiral or canted state, 0.02 meV per spin below this order. That gain is 97.4% of the cooled state's energy. In that state the Cu–Cu pairs at 6.29 Å that are parallel in this order have a mean cosine of −1.00, and the Cu–Cu pairs at 7.98 Å that are parallel in this order have a mean cosine of −1.00.", "In a classical Monte Carlo (UppASD) the cooled state orders at 0.08 K, against 0.18 K in mean field. Since that state isn't the collinear order that was calculated, neither of its temperatures is given as a value. In one direction its order has next to no stiffness, since its layers or chains are hardly coupled or since couplings cancel, and a lone layer or chain of such spins never quite orders. So the Monte Carlo's figure is only an estimate: the temperature at which the order spreads across the finite sample that was simulated, or across one of its layers. Whether and where the real crystal orders would depend on its anisotropy and on quantum fluctuations, which are left out.", "The remaining notes are on the crystal's structure and ground state.", "Its volume ends 6% smaller than in the measured structure from which it began. The calculation leaves out thermal and zero-point expansion.", "The magnetic order is undecided, since the lowest states are too close to rank with confidence."]}, "run_times": {"this_property": ["r²SCAN+rVV10 single point, 14 runs (110 atoms, spin-polarised): from 14 s (12 k-points) to 35 s (16 k-points) on 16 vCPUs (AMD EPYC), summing to 5.6 min.", "UppASD, classical Heisenberg Monte Carlo temperature scan with the model's ground state (1 spin and 3 couplings per cell, supercells of some thousands of spins): 78 s on 16 vCPUs (AMD EPYC).", "Together these used 1.8 vCPU-hours."]}}